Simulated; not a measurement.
{"formula": "MgMnSbO6", "space_group": "P-31c", "property": "magnetic moments under pressure", "method": {"name": "r²SCAN+U (U = 1.7 eV on Mn), from cells of slightly less and more volume with the shape and atoms relaxed, at 0 K", "program": "dft", "known_error": "In our tests of r²SCAN on three strongly magnetic metals, the net moment's fall with pressure was within 12% of the measured one in two of them, but three times too small in YFe₂, and in 29 crystals whose d ln m/d ln V was 1 or more, another meta-GGA found no magnetic order in half, and typically differed by a factor of two in the rest."}, "notes": ["The values leave out spin–orbit coupling.", "The remaining notes are on the crystal's structure and ground state.", "r²SCAN+U can choose the wrong magnetic order, or give one to a crystal that really has none."], "caution": "The crystal's structure or ground state is in some doubt; see the notes after the results.", "structure": {"cell": {"a": 5.049, "c": 8.756}, "sites": [["Mg", "2b", 0, 0, 0], ["Mn", "2c", "1/3", "2/3", 0.25], ["Sb", "2d", "2/3", "1/3", 0.25], ["O", "12i", 0.0133, 0.3585, 0.1319]], "relaxed_in": "r²SCAN+U (U = 1.7 eV on Mn)", "starting_structure": "a calculated one from the Alexandria database"}, "values": {"log_moment_slope_with_log_volume": 0.45, "hydrostatic_bulk_modulus_GPa": 129}, "ground_state": {"method": "r²SCAN+U", "program": "dft", "energy_above_hull_meV_per_atom": 150, "magnetic_order": "ferromagnetic"}, "notes_on_the_results": {"notes": ["With 2% less and more volume (steps of 0.02 in ln V), and the shape and atoms relaxed, in the same magnetic order, the pressure changes by +2.71 and −2.45 GPa, which is a bulk modulus of 129 GPa. Each 1% of volume changes a by 0.19% and c by 0.63%.", "The integral of the spin density's size, which is 0.45 μB per atom, changes by −0.89% when squeezed and by +0.89% when stretched, so d ln m/d ln V is 0.45. The net moment doesn't change.", "The remaining notes are on the crystal's structure and ground state.", "The crystal comes out as a metal with its U, which suits insulators: a U favours moments, and an order of charges or orbitals that would open a gap can be missed."]}, "run_times": {"this_property": ["r²SCAN+U relaxation in a fixed cell, 5 runs (18 atoms, 600 k-points, spin-polarised): from 28 s (2 steps) to 43 s (4 steps) on 16 vCPUs (AMD EPYC), summing to 3.0 min."]}}